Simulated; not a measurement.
{"title": "Electromigration barriers: the Lu adatom on Al2Lu(110)", "crystal": {"formula": "Al2Lu", "structure": "C15", "space group": "Fd-3m (227)", "r²SCAN conventional cell's edges in Å, and its angles": [7.704, 7.704, 7.704, 90.0, 90.0, 90.0]}, "face": "An ideal cut, bare and relaxed, with no search for a reconstruction or segregation. It has Al and Lu outermost. Of this plane's 2 ideal cuts it's the lowest in r²SCAN, at the exact composition. Those cuts are all between whole layers. A face with only part of its top layer wasn't among them, and can be lower.", "method": "Plane-wave PAW DFT, in a periodic slab of 96 atoms, 9.5 Å thick, with its lowest layers held, about 15 Å of vacuum and a dipole correction, at the perfect crystal's lattice at 0 K, with no spin–orbit coupling or zero-point energy. The learned potential PET-MAD proposed the starting structures, and gives none of the values. Structures and vibrations are r²SCAN's, without spin, with 0.25 eV of Gaussian smearing and k-points about 0.24 Å⁻¹ apart. Energies are single points on an interpolated mesh that is twice as fine, extrapolated from 0.15 eV of smearing to none, each with a search for lower electronic and magnetic states at 0.41 Å⁻¹. PBEsol and RPBE take those structures, scaled to their own volumes of the crystal. The smooth cutoff's middle is 360 eV in r²SCAN and 360 eV in the others. The vibrations of form 2 and the saddle of hop 4 were run separately, in 14 minutes on an H100, and aren't among its listed runs.", "lab_check": "This method missed its lab check. The main method differed from 11 measured barriers of a metal's own adatom, on faces of Al, Cu, Ir, Rh and W, by 22% on average (9 too high), and gave no value for 1 more. Our limit for passing is 20%. Vacancies, formation energies and compounds' faces are unchecked.", "our_tests": "In r²SCAN, on pure metals, larger slabs moved 47 defects' easiest barriers on average by 5% of their mean size (0.29 eV at most, and 8 by over 10%), their formation energies by 10% (0.22 eV, and 22), and 39 activation energies by 4% (0.28 eV, and 7). Denser k-points moved barriers and activation energies by under 1% on average, and δD's prefactor by up to twofold. Compounds' faces weren't tested so. A search can miss a lower form or route. ", "about": "As this defect travels it carries 1 Lu atom with it. A migration barrier is the highest saddle of the lowest route found on which the defect advances without end, over the lowest form that has the same atoms, which needn't lie on that route. How much it carries depends on its number too, so the activation energy adds its formation energy, with atoms taken from or given to the bulk. That is an effective energy at 300 °C, with the chemical potentials that the bulk's single defects set at the exact composition. δD is its number per area in equilibrium, with its vibrations' entropy, times its diffusion coefficient and an atom's volume, on a terrace with no steps or thermal expansion. Neither δD nor the activation energy is given where it forms for under 0.15 eV in this slab, since a face with so cheap a defect wouldn't stay as it was cut. Rates are from classical harmonic transition-state theory, with the forms in equilibrium with each other, and are poor for barriers under about 0.15 eV. All methods use r²SCAN's vibrations of all the free atoms, in which any mode under 0.6 THz counts as that, but for a saddle's unstable one. Diffusion is that of a walk on the listed hops. A hop with no prefactor of its own takes that of r²SCAN's limiting one, and a form with no vibrations of its own takes the entropy of r²SCAN's lowest. The walk's count of parallel paths can be threefold off. The temperatures stand for a working chip, an accelerated test and the hottest step in making its wiring, at zero pressure. The current's force isn't calculated here. Lengths are in Å, volumes in Å³, charges in e and moments in μB. Bader charges are rough, and are left out where the program found their basins unstable. In r²SCAN the Lu adatom on (110) rests at 0 K as Lu on Al's site and Al adatom, which is 0.32 eV lower, and its barrier counts from there.", "search": {"about": "The potential tried the extra atom's hops, alone and in exchange with a neighbour. The defect could have at most two further misplaced atoms or empty sites, within about 5 Å, and no deeper than 1.6 Å. That width left out its displaced neighbours. It sought no saddle over 7 eV. r²SCAN screened the likely hops by single points, and refined the lowest routes by climbing-image elastic bands.", "on the potential": {"forms": 5, "elastic bands": 38}, "in r²SCAN": {"single points": 14, "relaxations": 3, "elastic bands": 8}}, "supercell": [[10.8946, -7.7037, 0.0], [10.8946, 7.7037, 0.0], [0.0, 0.0, 25.0]], "top layers of the clean face, in r²SCAN": {"Al": {"mean Bader charge": -0.66}, "Lu": {"mean Bader charge": 1.1}}, "forms, with energies over each method's lowest": [{"form": 1, "energy, eV": {"r²SCAN": 0.0, "PBEsol": 0.0, "RPBE": 0.0}, "in r²SCAN": {"parts": [{"part": "Lu on Al's site", "site's depth under the top": 0.0, "neighbours": {"Al": "1 at 2.88, 2 at 2.92, 1 at 2.94, 1 at 3.08", "Lu": "1 at 3.27, 1 at 3.30"}, "Bader charge": 1.06, "moment": 0.19}, {"part": "Al adatom", "height over the top": 1.38, "straight beneath": "Al, 5.4 down", "neighbours": {"Al": "1 at 2.69, 1 at 2.92", "Lu": "1 at 2.92, 1 at 2.96, 1 at 2.99, 1 at 3.17"}, "Bader charge": -0.98}], "the parts' distances from each other, from an antisite's lattice site": [3.06], "other atoms far off any site, with that distance": [["Lu", 0.69]], "structure": {"elements, in order": "Al24Lu8Al40Lu25", "positions": [[10.8946, -2.8889, 6.5], [2.7237, 0.963, 6.5], [14.9801, -0.963, 7.8618], [12.2565, -0.963, 7.8618], [2.7237, 0.963, 9.2237], [10.8946, -2.8889, 9.2237], [16.3419, -2.8889, 6.5], [8.171, 0.963, 6.5], [9.5328, 6.7407, 7.8618], [17.7038, -0.963, 7.8618], [8.171, 0.963, 9.2237], [16.3419, -2.8889, 9.2237], [10.8946, 4.8148, 6.5], [13.6183, 0.963, 6.5], [4.0855, -0.963, 7.8618], [1.3618, -0.963, 7.8618], [13.6183, 0.963, 9.2237], [10.8946, 4.8148, 9.2237], [5.4473, -2.8889, 6.5], [19.0656, 0.963, 6.5], [9.5328, -0.963, 7.8618], [6.8091, -0.963, 7.8618], [19.0656, 0.963, 9.2237], [5.4473, -2.8889, 9.2237], [10.8946, -5.7777, 7.8618], [13.6183, -3.8518, 7.8618], [5.4473, 1.9259, 7.8618], [8.171, 3.8518, 7.8618], [10.8946, 1.9259, 7.8618], [13.6183, 3.8518, 7.8618], [16.3419, 1.9259, 7.8618], [8.171, -3.8518, 7.8618], [12.254, -4.8209, 10.6115], [4.0864, 2.8825, 10.609], [10.8976, -2.8917, 11.9616], [2.7244, 0.9686, 11.9633], [14.9874, -0.9633, 13.3046], [12.2563, -0.9549, 13.3156], [2.6825, 1.0299, 14.7419], [10.9062, -2.8674, 14.81], [4.153, 2.8558, 16.112], [6.812, 2.8854, 10.5989], [9.5366, 2.8876, 10.6005], [16.3383, -2.9031, 11.9598], [8.179, 0.9566, 11.9643], [9.5374, 6.7408, 13.3218], [17.7095, -0.9701, 13.3036], [8.1901, 0.8941, 14.8237], [16.398, -2.8429, 14.803], [6.8534, 2.8844, 15.9686], [9.5455, 2.8717, 16.0233], [12.2573, 2.8932, 10.598], [14.9746, 2.8942, 10.5934], [10.9005, 4.8215, 11.9653], [13.6118, 0.9636, 11.9522], [4.0809, -0.9357, 13.3431], [1.3653, -0.9525, 13.3385], [13.6231, 0.9467, 14.7795], [10.8894, 4.8486, 14.8112], [12.2555, 2.8832, 16.0224], [14.9753, 2.8893, 16.0161], [6.8032, -4.8155, 10.5945], [9.5332, -4.816, 10.5992], [5.4386, -2.8817, 11.9592], [19.0618, 0.9577, 11.9531], [9.5386, -0.9796, 13.339], [6.8112, -0.9623, 13.3271], [19.0261, 0.8943, 14.7739], [5.4497, -2.8624, 14.7748], [6.7637, -4.8275, 15.9671], [9.4025, -4.8472, 15.9972], [13.7208, -7.1116, 17.3923], [13.6184, -1.949, 10.6309], [10.8954, -7.6806, 10.62], [10.8786, -5.7711, 13.3465], [13.6085, -3.8444, 13.3652], [13.7041, -1.8935, 15.9148], [10.9198, -7.6613, 16.008], [8.1744, 5.7605, 10.6072], [5.4493, 0.0165, 10.6197], [5.4692, 1.9251, 13.3148], [8.1903, 3.852, 13.2889], [8.1731, 5.6911, 15.9111], [5.4197, 0.0548, 15.9984], [13.6179, 5.7686, 10.6213], [10.8937, 0.0192, 10.6174], [10.9037, 1.9192, 13.3048], [13.6101, 3.8705, 13.3078], [13.6496, 5.7055, 15.9675], [10.9078, 0.0499, 15.9265], [8.1723, -1.9435, 10.6127], [16.3362, 0.0089, 10.6063], [16.3157, 1.9192, 13.27], [8.1446, -3.8531, 13.2756], [8.1775, -2.0359, 15.9283], [16.3585, 0.0856, 15.8936], [12.1925, -4.7239, 16.6902]]}}}, {"form": 2, "energy, eV": {"r²SCAN": 0.08, "PBEsol": 0.04, "RPBE": 0.07}, "in r²SCAN": {"parts": [{"part": "Lu on Al's site", "site's depth under the top": 0.0, "moment": 0.14}, {"part": "Al adatom", "height over the top": 1.27, "straight beneath": "Al, 2.7 down", "neighbours": {"Al": "1 at 2.67, 1 at 2.75, 1 at 2.79", "Lu": "1 at 3.02, 2 at 3.04"}}], "the parts' distances from each other, from an antisite's lattice site": [4.8], "other atoms far off any site, with that distance": [["Lu", 0.64]], "its vibrations' entropy over form 1's, in k": -0.4, "its share of these defects at 300 °C": 0.13}}, {"form": 3, "energy, eV": {"r²SCAN": 0.32, "PBEsol": 0.2, "RPBE": 0.26}, "in r²SCAN": {"parts": [{"part": "Lu adatom", "height over the top": 1.76, "straight beneath": "Al, 3.0 down", "neighbours": {"Al": "2 at 2.98, 1 at 3.00", "Lu": "2 at 3.33, 1 at 3.37"}, "moment": 0.24}]}}], "hops, with energies likewise": [{"hop": 1, "from form": 1, "to form": 3, "moves": ["Al goes 3.04 Å, from off the sites to Al's site", "Lu goes 2.54 Å, from Al's site to off the sites"], "saddle, eV": {"r²SCAN": 1.44, "PBEsol": 1.34, "RPBE": 1.27}}, {"hop": 2, "from form": 2, "to form": 1, "moves": ["Al goes 3.08 Å, from Al's site to off the sites", "Al goes 2.79 Å, from off the sites to Al's site"], "saddle, eV": {"r²SCAN": 1.75, "PBEsol": 1.5, "RPBE": 1.49}}, {"hop": 3, "from form": 3, "to form": 3, "moves": ["Lu goes 5.45 Å"], "saddle, eV": {"r²SCAN": 1.82, "PBEsol": 1.62, "RPBE": 1.56}, "r²SCAN Vineyard prefactor from form 1, THz": 4.6}, {"hop": 4, "from form": 3, "to form": 3, "moves": ["Lu goes 4.83 Å"], "saddle, eV": {"r²SCAN": 1.82, "PBEsol": 1.68, "RPBE": 1.56}, "r²SCAN Vineyard prefactor from form 1, THz": 4.5}, {"hop": 5, "from form": 1, "to form": 2, "moves": ["Al goes 5.58 Å"], "saddle, eV": {"r²SCAN": 1.92, "PBEsol": 1.82, "RPBE": 1.74}}, {"hop": 6, "from form": 3, "to form": 3, "moves": ["Lu goes 4.61 Å"], "saddle, eV": {"r²SCAN": 2.21, "PBEsol": 2.02, "RPBE": 2.01}, "r²SCAN Vineyard prefactor from form 1, THz": 12.0}], "directions": {"along [-110]": {"the hops in one period of r²SCAN's route, each in some orientation and sense": [3], "limiting hop": {"r²SCAN": 3, "PBEsol": 3, "RPBE": 3}, "migration barrier, eV": {"r²SCAN": 1.82, "PBEsol": 1.62, "RPBE": 1.56, "spread": "0.26 eV, or 15% of their mean size"}, "form 1 isn't on this route, whose barrier from its own lowest form is, in eV": {"r²SCAN": 1.5, "PBEsol": 1.42, "RPBE": 1.3}, "activation energy, with its formation, eV": {"r²SCAN": 2.29, "PBEsol": 2.21, "RPBE": 1.94, "spread": "0.34 eV, or 16% of their mean size"}, "rates": {"r²SCAN unstable mode, i THz": 0.6, "r²SCAN Vineyard prefactor from form 1, in the fixed cell, THz": 4.6, "log10 of the passages over one such saddle each way, per second, over the number of defects in the lowest form": {"100 °C": {"r²SCAN": -11.9, "PBEsol": -9.3, "RPBE": -8.4, "spread": 3.5}, "300 °C": {"r²SCAN": -3.3, "PBEsol": -1.6, "RPBE": -1.0, "spread": 2.3}, "400 °C": {"r²SCAN": -0.9, "PBEsol": 0.5, "RPBE": 1.0, "spread": 1.9}}}, "log10 of the defect's own diffusion coefficient at 300 °C, in cm²/s": {"r²SCAN": -18.1, "PBEsol": -16.5, "RPBE": -15.9}, "log10 of δD, in cm³/s": {"100 °C": {"r²SCAN": -40.3, "PBEsol": -39.3, "RPBE": -35.7, "spread": 4.6}, "300 °C": {"r²SCAN": -29.5, "PBEsol": -28.9, "RPBE": -26.5, "spread": 3.0}, "400 °C": {"r²SCAN": -26.5, "PBEsol": -26.0, "RPBE": -23.9, "spread": 2.6}}, "limiting saddle, in r²SCAN": {"moving atoms": [{"element": "Lu", "off the straight line": 1.14, "neighbours": {"Al": "1 at 2.85, 1 at 3.12", "Lu": "1 at 3.14"}}], "structure": {"elements, in order": "Al24Lu8Al40Lu25", "positions": [[10.8946, -2.8889, 6.5], [2.7237, 0.963, 6.5], [14.9801, -0.963, 7.8618], [12.2565, -0.963, 7.8618], [2.7237, 0.963, 9.2237], [10.8946, -2.8889, 9.2237], [16.3419, -2.8889, 6.5], [8.171, 0.963, 6.5], [9.5328, 6.7407, 7.8618], [17.7038, -0.963, 7.8618], [8.171, 0.963, 9.2237], [16.3419, -2.8889, 9.2237], [10.8946, 4.8148, 6.5], [13.6183, 0.963, 6.5], [4.0855, -0.963, 7.8618], [1.3618, -0.963, 7.8618], [13.6183, 0.963, 9.2237], [10.8946, 4.8148, 9.2237], [5.4473, -2.8889, 6.5], [19.0656, 0.963, 6.5], [9.5328, -0.963, 7.8618], [6.8091, -0.963, 7.8618], [19.0656, 0.963, 9.2237], [5.4473, -2.8889, 9.2237], [10.8946, -5.7777, 7.8618], [13.6183, -3.8518, 7.8618], [5.4473, 1.9259, 7.8618], [8.171, 3.8518, 7.8618], [10.8946, 1.9259, 7.8618], [13.6183, 3.8518, 7.8618], [16.3419, 1.9259, 7.8618], [8.171, -3.8518, 7.8618], [12.2539, -4.8152, 10.5946], [4.0827, 2.8906, 10.5947], [10.8909, -2.8862, 11.9625], [2.722, 0.9611, 11.96], [14.9787, -0.9593, 13.3297], [12.2574, -0.96, 13.3306], [2.7089, 0.9045, 14.8167], [10.89, -2.8368, 14.8215], [12.2378, -4.821, 16.0067], [4.0381, 2.8927, 15.9913], [6.8106, 2.8895, 10.5956], [9.5329, 2.8881, 10.5984], [16.3422, -2.8928, 11.9604], [8.1727, 0.9662, 11.965], [9.5399, 6.7473, 13.3084], [17.7008, -0.9596, 13.3156], [8.1974, 0.9221, 14.824], [16.3155, -2.8394, 14.7982], [6.7302, 2.8371, 15.8888], [9.5392, 2.9245, 16.1361], [12.257, 2.8883, 10.6001], [14.9819, 2.8869, 10.5986], [10.8934, 4.8089, 11.9649], [13.6176, 0.9637, 11.9672], [4.0855, -0.9681, 13.3234], [1.3647, -0.9662, 13.3242], [13.6359, 0.9049, 14.8323], [10.9119, 4.8527, 14.8034], [12.2867, 2.8866, 16.0034], [14.9964, 2.8789, 16.0176], [6.8102, -4.8146, 10.598], [9.5309, -4.8134, 10.5966], [5.4527, -2.8909, 11.9626], [19.0661, 0.966, 11.9582], [9.5358, -0.9629, 13.3313], [6.8128, -0.9648, 13.331], [19.069, 0.9358, 14.784], [5.4521, -2.8451, 14.819], [6.8159, -4.8195, 16.0156], [9.5283, -4.8173, 16.0147], [13.6134, -1.9421, 10.6174], [10.8957, -7.6863, 10.6188], [10.8911, -5.781, 13.2957], [13.5997, -3.8429, 13.2881], [13.6135, -2.0012, 15.9263], [10.879, -7.6399, 15.9269], [8.1719, 5.7604, 10.6257], [5.449, 0.0139, 10.6228], [5.4336, 1.9097, 13.287], [8.1721, 3.8431, 13.3112], [8.1824, 5.7282, 15.8778], [5.4439, 0.07, 15.9245], [13.6211, 5.7586, 10.6174], [10.8932, 0.02, 10.6313], [10.8957, 1.9296, 13.3264], [13.6333, 3.8552, 13.2931], [13.623, 5.701, 15.9211], [10.9013, 0.081, 15.9398], [8.1729, -1.9436, 10.6221], [16.3407, 0.0161, 10.6214], [16.3466, 1.914, 13.3079], [8.1718, -3.8441, 13.301], [8.1709, -1.9973, 15.9339], [16.3821, 0.0415, 15.9661], [7.6114, 3.914, 18.3791]]}}}, "across [-110]": {"the hops in one period of r²SCAN's route, each in some orientation and sense": [6, 4], "limiting hop": {"r²SCAN": 6, "PBEsol": 6, "RPBE": 6}, "migration barrier, eV": {"r²SCAN": 2.21, "PBEsol": 2.02, "RPBE": 2.01, "spread": "0.20 eV, or 10% of their mean size"}, "form 1 isn't on this route, whose barrier from its own lowest form is, in eV": {"r²SCAN": 1.89, "PBEsol": 1.81, "RPBE": 1.75}, "activation energy, with its formation, eV": {"r²SCAN": 2.68, "PBEsol": 2.6, "RPBE": 2.39, "spread": "0.29 eV, or 11% of their mean size"}, "rates": {"r²SCAN unstable mode, i THz": 1.3, "r²SCAN Vineyard prefactor from form 1, in the fixed cell, THz": 12.0, "modes too soft to be harmonic, which count as 0.6 THz, with a slightly unstable one negative": [0.3], "log10 of the passages over one such saddle each way, per second, over the number of defects in the lowest form": {"100 °C": {"r²SCAN": -16.8, "PBEsol": -14.1, "RPBE": -14.0, "spread": 2.8}, "300 °C": {"r²SCAN": -6.4, "PBEsol": -4.6, "RPBE": -4.6, "spread": 1.8}, "400 °C": {"r²SCAN": -3.5, "PBEsol": -2.0, "RPBE": -1.9, "spread": 1.6}}}, "log10 of the defect's own diffusion coefficient at 300 °C, in cm²/s": {"r²SCAN": -20.9, "PBEsol": -19.3, "RPBE": -19.2}, "log10 of δD, in cm³/s": {"100 °C": {"r²SCAN": -45.0, "PBEsol": -43.9, "RPBE": -41.1, "spread": 3.9}, "300 °C": {"r²SCAN": -32.4, "PBEsol": -31.6, "RPBE": -29.8, "spread": 2.6}, "400 °C": {"r²SCAN": -28.8, "PBEsol": -28.2, "RPBE": -26.7, "spread": 2.1}}, "limiting saddle, in r²SCAN": {"moving atoms": [{"element": "Lu", "off the straight line": 0.63, "neighbours": {"Lu": "2 at 3.11", "Al": "2 at 4.30"}, "Bader charge": 0.08, "moment": 0.5}], "structure": {"elements, in order": "Al24Lu8Al40Lu25", "positions": [[10.8946, -2.8889, 6.5], [2.7237, 0.963, 6.5], [14.9801, -0.963, 7.8618], [12.2565, -0.963, 7.8618], [2.7237, 0.963, 9.2237], [10.8946, -2.8889, 9.2237], [16.3419, -2.8889, 6.5], [8.171, 0.963, 6.5], [9.5328, 6.7407, 7.8618], [17.7038, -0.963, 7.8618], [8.171, 0.963, 9.2237], [16.3419, -2.8889, 9.2237], [10.8946, 4.8148, 6.5], [13.6183, 0.963, 6.5], [4.0855, -0.963, 7.8618], [1.3618, -0.963, 7.8618], [13.6183, 0.963, 9.2237], [10.8946, 4.8148, 9.2237], [5.4473, -2.8889, 6.5], [19.0656, 0.963, 6.5], [9.5328, -0.963, 7.8618], [6.8091, -0.963, 7.8618], [19.0656, 0.963, 9.2237], [5.4473, -2.8889, 9.2237], [10.8946, -5.7777, 7.8618], [13.6183, -3.8518, 7.8618], [5.4473, 1.9259, 7.8618], [8.171, 3.8518, 7.8618], [10.8946, 1.9259, 7.8618], [13.6183, 3.8518, 7.8618], [16.3419, 1.9259, 7.8618], [8.171, -3.8518, 7.8618], [12.2564, -4.8148, 10.604], [4.0846, 2.8872, 10.5996], [10.8907, -2.8902, 11.9706], [2.7276, 0.9642, 11.9706], [14.9702, -0.975, 13.3043], [12.2545, -0.9673, 13.3276], [2.7086, 0.9052, 14.8427], [10.9095, -2.8312, 14.8426], [12.2564, -4.8149, 16.0288], [4.0829, 2.884, 16.011], [6.8083, 2.887, 10.5985], [9.5326, 2.8885, 10.5977], [16.3381, -2.8977, 11.9524], [8.1708, 0.964, 11.9698], [9.5427, 6.7528, 13.3042], [17.7037, -0.9629, 13.2674], [8.169, 0.9157, 14.8426], [16.3456, -2.8529, 14.7903], [6.8161, 2.9228, 16.0573], [9.5537, 2.8847, 15.9986], [12.2565, 2.8889, 10.5934], [14.9803, 2.8892, 10.5977], [10.9015, 4.8162, 11.9528], [13.6114, 0.9615, 11.9528], [4.0855, -0.9612, 13.337], [1.3638, -0.9587, 13.3277], [13.5949, 0.9334, 14.7776], [10.9182, 4.8442, 14.7773], [12.2565, 2.8888, 16.0134], [14.9593, 2.893, 15.9986], [6.81, -4.8129, 10.5985], [9.5337, -4.8132, 10.5996], [5.4475, -2.89, 11.9698], [19.0694, 0.9718, 11.9524], [9.5327, -0.9647, 13.337], [6.8091, -0.963, 13.3403], [19.0619, 0.9268, 14.7904], [5.4492, -2.8415, 14.8426], [6.8022, -4.8486, 16.057], [9.5353, -4.81, 16.011], [13.6125, -1.9473, 10.6219], [10.9004, -7.6824, 10.6219], [10.8971, -5.7827, 13.319], [13.6157, -3.847, 13.319], [13.6735, -1.9695, 15.971], [10.839, -7.6604, 15.9714], [8.1722, 5.7585, 10.6124], [5.4498, 0.0163, 10.6301], [5.4502, 1.923, 13.3089], [8.1718, 3.8608, 13.3014], [8.1873, 5.6875, 15.8228], [5.445, 0.0723, 15.9367], [13.625, 5.7611, 10.6196], [10.888, 0.0167, 10.6196], [10.897, 1.9171, 13.2917], [13.6159, 3.8606, 13.2918], [13.6062, 5.7039, 15.9259], [10.9066, 0.0738, 15.9258], [8.1685, -1.9422, 10.6301], [16.3406, 0.0193, 10.6124], [16.3411, 1.9168, 13.3015], [8.168, -3.849, 13.3088], [8.1732, -1.9982, 15.9366], [16.3258, 0.09, 15.8235], [6.811, 6.7396, 18.4011]]}}}}, "for reference, copper's adatom on (111), calculated alike": {"migration barrier, eV": {"r²SCAN": 0.05, "PBEsol": 0.05, "RPBE": 0.05}, "activation energy, with its formation, eV": {"r²SCAN": 0.94, "PBEsol": 0.99, "RPBE": 0.75}}, "doubts": ["Some of these results are doubtful; see the notes after them."], "notes_on_the_results": {"doubts": ["The search found other magnetic states, lower by up to 0.13 eV in r²SCAN. Their energies are used, but their structures weren't relaxed again. r²SCAN tends to overstate metals' magnetism.", "In r²SCAN the coarse mesh showed a lower electronic state, which wasn't solved on the fine one.", "In r²SCAN the Al adatom on (110) forms for under 0.15 eV, so in equilibrium this face wouldn't stay as it was cut."]}, "run_times": ["r²SCAN relaxation of the crystal, and its stresses in each functional, in the DFT code (6 atoms): 44 s on 16 vCPUs (AMD EPYC).", "r²SCAN relaxation of the clean face in the DFT code (24 atoms): 13 s on 16 vCPUs (AMD EPYC).", "r²SCAN relaxation (96 atoms): 35 s on 16 vCPUs (Intel Xeon).", "r²SCAN single point, with a search for lower electronic states, in the DFT code, in which at least one calculation stopped for want of memory (96 atoms): 1,178 s on 16 vCPUs (AMD EPYC).", "r²SCAN single point, with a search for lower electronic states, in the DFT code, 10 runs (96 to 97 atoms): 52 to 122 s each on one H100.", "PBEsol single point, with a search for lower electronic states, in the DFT code, 10 runs (96 to 97 atoms): 14 to 23 s each on one H100.", "RPBE single point, with a search for lower electronic states, in the DFT code, 10 runs (96 to 97 atoms): 16 to 36 s each on one H100.", "r²SCAN vibrations in the DFT code (96 atoms): 47 s on one H100.", "search for forms and paths on a learned potential (97 atoms): 961 s on 16 vCPUs (AMD EPYC).", "r²SCAN single points on proposed structures in the DFT code, 3 runs (97 atoms): 185 to 396 s each on 16 vCPUs (AMD EPYC, Intel Xeon).", "r²SCAN relaxation, 3 runs (97 atoms): 9 s each on one H100.", "r²SCAN climbing-image elastic band in the DFT code, 7 runs (97 atoms): 27 to 42 s each on one H100.", "r²SCAN climbing-image elastic band in the DFT code (97 atoms): 2,865 s on 16 vCPUs (Intel Xeon).", "r²SCAN vibrations, for some of the atoms, in the DFT code, 13 runs (97 atoms): 88 to 113 s each on one H100."]}